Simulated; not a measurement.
{"formula": "La3CeO4Cl4", "space_group": "Pmm2", "property": "effective masses", "method": {"name": "r²SCAN+U without spin–orbit coupling or phonons, as the bare bands' conductivity masses, averaged over each edge's carriers at 300 K", "program": "The DFT code and BoltzTraP2 26.3.1"}, "notes": ["A carrier's mass is the harmonic mean over directions.", "The distance to the next band is the least at one k-point, among the states within 0.1 eV of the edge.", "A density-of-states mass is that of one band with both spins which would hold as many carriers.", "The moments are held in their order, which a real crystal may have lost at 300 K. Another order, even of nearly the same energy, can halve or double a heavy mass.", "Values are capped at 50 mₑ. A heavier mass is only rough, and the interpolation's noise can make it far too light.", "These masses can depend strongly on the U, and with the same U two codes differed by a quarter in one of our tests. Real carriers in such a crystal may hop as small polarons, which are left out.", "Coordinates of k are in the reciprocal axes of the conventional cell.", "The remaining notes are on the crystal's structure and ground state.", "In our tests on UO₂, CeO₂ and CeF₃, the gap in r²SCAN+U was about 1 to 3 eV too narrow (against the measured gaps in Chen and Kaltsoyannis, J. Phys. Chem. C 126, 11426, 2022; Lukens et al., Chemical Science, 2023; and Itoh et al., Journal of Luminescence, 2009).", "r²SCAN+U can choose the wrong magnetic order, or give one to a crystal that really has none."], "caution": "Some of these results are doubtful; see the notes after them.", "structure": {"cell": {"a": 4.111, "b": 8.211, "c": 6.937}, "sites": [["La", "1a", 0, 0, 0], ["La", "2h", 0.5, 0.2506, 0.3501], ["Ce", "1b", 0, 0.5, 0.0034], ["O", "1c", 0.5, 0, 0.1753], ["O", "1d", 0.5, 0.5, 0.1728], ["O", "2g", 0, 0.2517, 0.175], ["Cl", "1a", 0, 0, 0.5432], ["Cl", "1b", 0, 0.5, 0.5446], ["Cl", "2h", 0.5, 0.2507, 0.8074]], "relaxed_in": "r²SCAN+U (U = 1 eV on Ce)", "starting_structure": "a guess, made by putting other elements into another crystal's structure, and relaxing or resizing it with learned potentials"}, "values": {"electron_mass_mₑ": 2.0, "electron_masses_by_direction_mₑ": {"along a": 1.5, "along b": 1.8, "along c": 3.5}, "electron_density_of_states_mass_mₑ": 1.1, "effective_density_of_conduction_states_at_300_K_per_cm3": 2.8e+19, "conduction_bottom_at": "Γ", "distance_to_the_next_conduction_band_of_its_spin_eV": 0.18, "distance_to_the_conduction_bottom_of_the_other_spin_eV": 0.23, "hole_mass_mₑ": 40, "hole_masses_by_direction_mₑ": {"along a": 14, "along c": "over 50", "along b": "over 50"}, "hole_density_of_states_mass_mₑ": 11, "effective_density_of_valence_states_at_300_K_per_cm3": 9.7e+20, "valence_top_at": "zone-boundary point k = (0, 0, 0.5)", "distance_to_the_next_valence_band_of_its_spin_eV": 2.69, "distance_to_the_valence_top_of_the_other_spin_eV": 2.7}, "ground_state": {"method": "r²SCAN+U", "program": "dft", "energy_above_hull_meV_per_atom": 0, "magnetic_order": "ferromagnetic", "kind_of_order_is_decided_in_this_method": false}, "notes_on_the_results": {"notes": ["Holes, whose edge lies at the zone-boundary point k = (0, 0, 0.5): 14.3 mₑ along a, 240 along c and 2000 along b, with a harmonic mean of 40.1. Their density-of-states mass, that of one band with both spins which would hold as many carriers as all their valleys do, is 11.4 mₑ. At the edge's own wavevector, the next band of its spin lies 2.89 eV lower. Among the states within 0.1 eV of the edge, that vertical distance falls to about 2.69 eV. The other spin's edge lies about 2.70 eV lower.", "The gap of these bands, 1.62 eV, is well under HSE06's, 3.53, so their edges may be other states than the real ones, or have other shapes.", "The conduction band may be cerium's 4f, which r²SCAN misplaces.", "The remaining notes are on the crystal's structure and ground state.", "The magnetic order is undecided, since the lowest states are too close to rank with confidence.", "The gap depends on the order: in r²SCAN+U and on the same k-points, another state, with opposed spins and no net moment, has a gap that is 0.14 eV wider."], "on_the_method": {"known_error": "We have no test on magnets or on bands as narrow as its holes', whose masses depend strongly on the functional and the U, and whose real carriers often hop as small polarons."}}, "run_times": {"this_property": ["r²SCAN+U single point with band energies, 5 runs (12 atoms, 192 k-points, spin-polarised): from 18 s (bands at 5 k-points) to 3.6 min (bands at 320 k-points) on 16 vCPUs, summing to 7.6 min.", "BoltzTraP2, band interpolation and Boltzmann transport (12 atoms, 5 bands, 97 irreducible k-points): 4 s on 4 vCPUs (AMD EPYC).", "Together these used 2.0 vCPU-hours."]}}